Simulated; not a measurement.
{"formula": "YBe2B4O8(BO3)", "space_group": "Pna2_1", "property": "band gap", "method": {"name": "HSE06, without phonons or spin–orbit coupling, but for the values that name the coupling", "program": "dft"}, "notes": ["HSE06's band edges were sought on its k-mesh, at points where the ground state's bands lie at or near their edges, and where its own levels pointed to a narrower gap. So a place that symmetry doesn't fix is usually taken from those bands, and is only rough.", "Coordinates of k are in the reciprocal axes of the conventional cell."], "structure": {"cell": {"a": 25.601, "b": 4.331, "c": 6.664}, "sites": [["Y", "4a", 0.0805, 0.1363, -0.0005], ["Be", "4a", 0.2067, 0.3364, 0.1381], ["Be", "4a", 0.2092, 0.8339, 0.9144], ["B", "4a", 0.002, 0.4634, 0.4078], ["B", "4a", 0.0566, 0.9754, 0.4282], ["B", "4a", 0.1292, 0.8552, 0.658], ["B", "4a", 0.1303, 0.6268, 0.3273], ["B", "4a", 0.2483, 0.8219, 0.2789], ["O", "4a", 0.0094, 0.78, 0.4399], ["O", "4a", 0.0429, 0.2785, 0.3472], ["O", "4a", 0.0474, 0.6296, 0.9399], ["O", "4a", 0.0827, 0.0083, 0.6217], ["O", "4a", 0.0924, 0.8441, 0.2797], ["O", "4a", 0.146, 0.4211, 0.1882], ["O", "4a", 0.1502, 0.6493, 0.5213], ["O", "4a", 0.1504, 0.9158, 0.8399], ["O", "4a", 0.2166, 0.9711, 0.1437], ["O", "4a", 0.2204, 0.4721, 0.9125], ["O", "4a", 0.248, 0.5069, 0.28]], "relaxed_in": "r²SCAN", "starting_structure": "a measured one from the Crystallography Open Database"}, "values": {"band_gap_eV": 7.25, "gap_type": "indirect, but nearly direct", "valence_top_at": "near k = (0, 0, 0.2)", "conduction_bottom_at": "Γ", "least_direct_gap_eV": 7.27, "least_direct_gap_at": "Γ", "band_gap_with_spin_orbit_eV": 7.25}, "ground_state": {"method": "r²SCAN", "program": "dft", "energy_above_hull_meV_per_atom": 0, "band_gap_eV": 6.0, "magnetic_order": "none"}, "notes_on_the_results": {"notes": ["At their nearest, the two edges' k-points lie 0.19 Å⁻¹ apart.", "Spin–orbit coupling doesn't change the gap in r²SCAN on this structure, and so is taken not to change HSE06's."], "on_the_method": {"known_error": "In our tests on 19 crystals other than halides to which it gave over 6 eV, HSE06 missed the measured gap, mostly an edge of absorption, by 0.65 eV on average, and was usually too narrow."}}, "run_times": {"this_property": ["HSE06 single point with band energies (76 atoms, 15 k-points, bands at 8 k-points): 2.1 min on 32 vCPUs (Intel Xeon).", "r²SCAN+SOC single point with band energies (76 atoms, 18 k-points, with a search for the band edges over many further k-points): 13 min on 16 vCPUs (Intel Xeon).", "Together these used 4.6 vCPU-hours.", "Of these, the runs added for a study of the band edges with spin–orbit coupling (methods run: r²SCAN+SOC) used 3.4 vCPU-hours.", "A calculation may also rest on runs that weren't added for it."]}}